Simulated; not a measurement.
{"formula": "Ni2B", "space_group": "I4/mcm", "property": "relaxed structure and ground state", "method": {"name": "rVV10", "program": "VASP 6.6.1", "in_general": "The crystal is relaxed with density functional theory in VASP, a plane-wave PAW code, using rVV10, a nonlocal van der Waals functional, with spin. DFT starts from a learned potential's guess (PET-MAD or PET-OMat) where that lies near the starting structure, and from the starting structure too where the guess goes far. A few collinear magnetic orders are tried wherever a moment survives, and the relaxation keeps the starting symmetry unless such an order lowers it. All this is at 0 K, for perfectly ordered crystals, without zero-point energy, spin–orbit coupling or a Hubbard U. VASP gives the energies, forces and stresses, and our own optimiser moves the atoms and the cell, with the stress corrected for the finite cutoff."}, "values": {"volume_Å3_per_atom": 8.91, "density_g_per_cm3": 7.96, "formation_energy_eV_per_atom": -0.229, "band_gap_eV": 0.0, "magnetic_order": "none"}, "structure": {"cell": {"a": 4.995, "c": 4.285}, "sites": [["Ni", "8h", 0.17, 0.67, 0], ["B", "4a", 0, 0, 0.25]], "relaxed_in": "rVV10", "starting_structure": "a measured one from the Crystallography Open Database", "before_relaxation": {"space_group": "I4/mcm", "cell": {"a": 4.991, "c": 4.247}, "sites": [["Ni", "8h", 0.1677, 0.6677, 0], ["B", "4a", 0, 0, 0.25]]}}, "measured": ["Measured at an unlisted temperature: a = 4.991 Å and c = 4.247 Å (Havinga et al., Journal of the Less Common Metals, 1972; COD 1511265). The relaxed volume is 1.1% larger. In the measured cell, the relaxed fractional coordinates put every atom within 0.02 Å of its measured place."], "notes_on_the_results": {"notes": ["Relaxed Ni₂B: space group I4/mcm, 6 atoms in the primitive cell, 8.91 Å³ per atom, 7.96 g/cm³", "Neighbours: Ni has 4 B at 2.14 Å and 11 Ni at 2.40 to 2.73 Å. B has 8 Ni at 2.14 Å and 2 B at 2.14 Å.", "Formation energy: −0.229 eV per atom, from ferromagnetic fcc Ni (space group Fm-3m) and α-rhombohedral B (space group R-3m).", "Magnetism: no moments. No lower state came from starting with parallel or opposed spins.", "Band gap (rVV10): none, so it is a metal. The density of states at the Fermi level, averaged over about 0.1 eV, is 0.64 per eV per atom."]}, "run_times": {"this_calculation": ["VASP, rVV10 single point, 11 runs: from 25 s (6 atoms, 8×8×8 k-mesh, light settings) to 2.3 min (12 atoms, 256 k-points, spin-polarised, light settings) on 16 vCPUs, summing to 12 min.", "The learned potential PET-OMat, finite-difference Hessian to precondition DFT's relaxation (6 atoms): 12 s on 4 vCPUs (AMD EPYC).", "VASP, rVV10 relaxation (6 atoms, 7×7×7 k-mesh, 3 steps): 2.2 min on 16 vCPUs (Intel Xeon).", "VASP, rVV10 single point with band energies (6 atoms, 768 k-points, bands at 216 k-points): 1.8 min on 16 vCPUs (AMD EPYC).", "Together these used 4.3 vCPU-hours."]}}